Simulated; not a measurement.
{"formula": "Zn3BeS4", "space_group": "I-42m", "property": "refractive index and optical absorption", "method": {"name": "r²SCAN by independent particles, moved to HSE06's gap, without excitons, local fields, phonons or spin–orbit coupling", "program": "dft", "known_error": "In our tests on 54 crystals with direct gaps over 1.2 eV, it missed the refractive index measured below the gap by 3% on average, while Abbe numbers were about a quarter too high, and absorption near the edge was often only half the measured."}, "notes": ["The onsets share the error of HSE06's gap. In our tests on 150 semiconductors to which it gave 1 to 4 eV, HSE06 missed the measured gap by 0.3 eV on average, and was up to about 1 eV too narrow in ionic ones.", "The remaining notes are on the crystal's structure and ground state.", "The gap in r²SCAN is typically 20 to 30% too narrow, by our tests."], "values": {"refractive_index_at_long_wavelengths": 2.28, "electronic_permittivity": 5.19, "refractive_index_at_589_nm": 2.35, "refractive_index_at_589_nm_by_polarisation": {"across c": 2.36, "along c": 2.35}, "birefringence_at_long_wavelengths": 0.006, "birefringence_at_589_nm": 0.007, "abbe_number": 23, "onset_of_direct_absorption_at_1_per_μm_eV": 4.04, "onset_above_band_gap_eV": 0.04, "onset_of_direct_absorption_at_10_per_μm_eV": 4.98, "direct_absorption_at_589_nm_per_μm": 0, "efficiency_of_an_ideal_solar_cell_0.5_μm_thick_by_direct_absorption_percent": 0.0}, "structure": {"cell": {"a": 5.262, "c": 10.485}, "sites": [["Zn", "2a", 0, 0, 0], ["Zn", "4d", 0, 0.5, 0.25], ["Be", "2b", 0, 0, 0.5], ["S", "8i", 0.2328, 0.2328, 0.3821]], "relaxed_in": "r²SCAN", "starting_structure": "a calculated one from the Alexandria database"}, "ground_state": {"method": "r²SCAN", "program": "dft", "energy_above_hull_meV_per_atom": 12, "magnetic_order": "none"}, "notes_on_the_results": {"notes": ["Every transition is moved up by 0.63 eV, which makes the least direct gap 4.00 eV, as in HSE06. That is also its band gap.", "The transition across r²SCAN's least direct gap, at Γ, is allowed: its Kane energy 2|p|²/m is 7.6 eV, as a mean over polarisations (11 across c and 0.00 along c). That is summed over the 2 transitions within about 0.03 eV of the lowest. Another strong transition lies only 0.06 eV higher, and isn't counted.", "The polarisations' onsets lie close together: their spread, from where one reaches 1 per μm to where all do, is 0.05 eV.", "Up to 11 eV, the mean ε₂, smoothed, has peaks of 14 at 7.3 eV and 9.6 at 8.5 eV."]}, "run_times": {"this_property": ["HSE06 single point with band energies (8 atoms, 32 k-points, bands at 1 k-point): 9 s on 16 vCPUs (AMD EPYC).", "r²SCAN single point with independent-particle optics, 2 runs (8 atoms, 147 k-points): 6 s (1 k-point for the optics, 15 empty bands) and 49 s (30 empty bands) on 4 vCPUs (AMD EPYC).", "Together these used 6.1 vCPU-minutes."]}}